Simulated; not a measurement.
{"formula": "CoCrTeO6", "space_group": "P-31c", "property": "plasma frequency and Fermi velocity", "method": {"name": "r²SCAN+U (U = 2.3 eV on Co and 1 eV on Cr)", "program": "The DFT code and BoltzTraP2 26.3.1", "known_error": "In our tests on 28 metals, its plasma frequencies missed the measured ones by 13% in the median and were mostly too high, most of all in the magnets Fe and FeSn, at 1.7 and 2.6 times the measured."}, "notes": ["BoltzTraP2 interpolated the bands from 357 irreducible k-points. The sums over the Fermi surface are at 300 K, without spin–orbit coupling. The plasma frequency is Drude's, unscreened. All electrons are taken to have one mean free path λ, which isn't calculated. Correlations that make electrons heavier are left out.", "These figures depend on the U, and this method can leave a real Mott insulator metallic.", "These are the figures of the magnetic order that is given, and can change much with that order.", "The remaining notes are on the crystal's structure and ground state.", "r²SCAN+U can choose the wrong magnetic order, or give one to a crystal that really has none."], "caution": "Some of these results are doubtful; see the notes after them.", "structure": {"cell": {"a": 5.023, "c": 8.816}, "sites": [["Co", "2b", 0, 0, 0], ["Cr", "2c", "1/3", "2/3", 0.25], ["Te", "2d", "2/3", "1/3", 0.25], ["O", "12i", -0.001, 0.352, 0.633]], "relaxed_in": "r²SCAN+U (U = 2.3 eV on Co and 1 eV on Cr)", "starting_structure": "a calculated one from the Alexandria database"}, "values": {"plasma_frequency_eV": 1.08, "rms_fermi_velocity_1e5_m_per_s": 1.3, "resistivity_times_mean_free_path_1e-16_ohm_m2": 64.3, "lowest_plasma_frequency_eV": 0.75, "highest_plasma_frequency_eV": 1.21, "resistivity_times_mean_free_path_along_best_axis_1e-16_ohm_m2": 59.1, "resistivity_times_mean_free_path_along_worst_axis_1e-16_ohm_m2": 78.2, "spin_polarisation_of_current_percent": -100}, "ground_state": {"method": "r²SCAN+U", "program": "dft", "energy_above_hull_meV_per_atom": 72, "magnetic_order": "ferrimagnetic"}, "notes_on_the_results": {"notes": ["The plasma frequency is 1.21 eV in the ab plane and 0.75 along c, with a root mean square of 1.08.", "The resistivity times λ is 59.1 × 10⁻¹⁶ Ω m² in the ab plane and 78.2 along c, with a harmonic mean of 64.3.", "The mean plasma frequency is 0.00 eV for the majority spin and 1.08 eV for the minority spin, which add in squares. In these sums the two spins have 0.00 and 0.28 states per eV and atom. With one relaxation time, the current's spin polarisation is 100%, in favour of the minority spin.", "In this method it has few carriers, whose number rests on a slight overlap of the bands, so these figures are only rough.", "The remaining notes are on the crystal's structure and ground state.", "The Co and Cr ions lie on a symmetry axis and, by a rough count from the net moment, may have their d level partly filled, and no run started from a Jahn–Teller distortion that alternates from ion to ion. So r²SCAN+U could have missed a gap that needs such a distortion, or an order of the orbitals or charges.", "The crystal comes out as a metal with its U, which suits insulators: a U favours moments, and an order of charges or orbitals that would open a gap can be missed."]}, "run_times": {"this_property": ["r²SCAN+U single point with band energies, 5 runs (18 atoms, 600 k-points, spin-polarised): from 25 s (bands at 62 k-points) to 61 s (bands at 320 k-points) on 16 vCPUs (AMD EPYC), summing to 3.5 min.", "BoltzTraP2, band interpolation and Boltzmann transport, 3 runs (18 atoms, 8 bands): from 4 s (62 irreducible k-points) to 4 s (357 irreducible k-points) on 4 vCPUs (AMD EPYC), summing to 12 s.", "Together these used 57 vCPU-minutes."]}}